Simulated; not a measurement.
{"property": "adsorption energy", "adsorbate": "AlMe2Cl", "adsorbate_name": "chlorodimethylaluminium", "adsorbate_formula": "C2H6AlCl", "surface": "bare Ta(110)", "series": ["Adsorption of the methylaluminium chlorides on bare Ta(110), changing the number of Cl", "Adsorption of compounds of Al on bare Ta(110), changing the ligands", "Adsorption of AlMe2Cl on the close-packed faces of bare metals, changing the metal"], "definition": "The energy of the slab with one adsorbate, less those of the relaxed clean slab and the free adsorbate, so that a negative one means binding. It has no zero-point, thermal or spin–orbit term.", "method": "Plane-wave PAW DFT, with a dipole correction and Gaussian smearing of 0.2 eV, extrapolated to none. r²SCAN+rVV10 relaxed the slabs at a cutoff of 570 eV with a shifted 3×3 mesh. rev-vdW-DF2 and vdW-DF2 each relaxed the lowest structure and its references again, with no search of its own (so a looser form may be lower in it) and with the slab scaled to its own lattice, at 510 eV (570 for vdW-DF2). The free adsorbate is in a box, at Γ with 0.01 eV of smearing, relaxed from a conformer that the learned potential OrbMol chose. The DFT code's cutoffs are the middle of a smooth edge, and its single points have its search for lower electronic states. The slab's runs have no spin.", "slab": "The slab was cut from the bulk crystal, with 4 atomic layers. The lowest 2 are held at the bulk's places. Its cell has 64 Ta, and one adsorbate on one side, which is 0.81 per nm².", "search": "The learned potential PET-MAD with D3 and another learned potential proposed poses from 240 starts and 48 further moves. DFT took a few steps in 14 trials, and went on to relax 5. The search was for the whole molecule, and didn't look for its reactions, whose products may lie much lower. Starts were put in contact, so a barrier may lie between the gas and a structure here.", "known_errors": "Against 16 measured energies of NH₃ and small organic molecules on Cu, Ag, Au and Pt, r²SCAN+rVV10 failed our check. It missed them by 0.22 eV on average (31% of their mean), always binding too strongly, and changes between like cases by 0.22 eV (42%). The other methods' errors in the energies were 11% in rev-vdW-DF2, 34% in vdW-DF2 and 55% in RPBE (4 cases). None of those adsorbates had Al or Cl. Against the RPA on its own structures, on Cu, Ru, Mo and TiN, r²SCAN+rVV10 bound molecules more strongly by 0.42 eV on average (44%, in 38 cases), and atoms and radicals by 0.45 eV (12%, in 17). rev-vdW-DF2 did so by 21% and 13%. In 70 random cases, two searches that were at least as thorough as this one differed by over 0.05 eV in five (by up to 1.2 eV, or about 50%), and in a sixth only one of them found a minimum with the molecule whole. So a lower structure is missed in a few per cent or more. In 25 cases, 1.3 to 2 times the area moved the energy by 0.02 eV on average (1%), and 0.19 at most. On ten metallic faces two more held layers moved CO's and O's energies by 0.06 eV on average (2%), and by 0.13 at most.", "notes": ["The energies count from a single molecule, but its vapour can be largely dimers or larger clusters, from which it would bind less strongly."], "adsorption_energy_eV": {"r²SCAN+rVV10": -2.38, "rev-vdW-DF2": -2.0, "vdW-DF2": -1.21}, "agreement": "The 3 functionals agree on the sign. They span 1.17 eV, or 49% of r²SCAN+rVV10's value.", "the_same_from_half_of_[AlMe2Cl]2_eV": {"r²SCAN+rVV10": -1.66, "rev-vdW-DF2": -1.36, "vdW-DF2": -0.69}, "lower_product_from_another_start": {"about": "So in r²SCAN+rVV10 the whole adsorbate is at best metastable. The barrier to this wasn't calculated and may be high, and other products may lie lower.", "binding": "It is split into C2H5Al (bonded to the surface's Ta), H (bonded to the surface's Ta) and Cl (bonded to the surface's Ta). Within the adsorbate 1 Al–Cl and 1 C–H bonds opened.", "energy_from_the_same_zero_eV": {"r²SCAN+rVV10": -4.14, "rev-vdW-DF2": -3.5, "vdW-DF2": -2.18}}, "log10_of_the_desorption_rate_per_s": {"about": "Only an estimate, which takes the binding energy for the barrier. Its prefactor of 1e16 per second is assumed, and could be off by two or three powers of ten. Each 0.1 eV of error in the energy is about another, and r²SCAN+rVV10 mostly binds too strongly, so the true rate is probably higher, and may lie outside the range. A reaction may come first.", "150 °C": {"r²SCAN+rVV10": -12, "range_over_the_functionals": [-12, 2]}, "300 °C": {"r²SCAN+rVV10": -5, "range_over_the_functionals": [-5, 5]}}, "in_r²SCAN+rVV10": {"geometry": {"about": "A bond here is a distance within 0.4 Å of the sum of two covalent radii, or 0.3 Å with H.", "binding": "Its Cl is bonded to 1 Ta of the surface; its Al is bonded to 3 Ta of the surface; 1 of its C is bonded to 1 Ta of the surface; 1 of its H is bonded to 1 Ta of the surface.", "bonds_to_the_surface": {"adsorbate Cl (which had bonds to 1 Al) to surface Ta": {"ang": [2.46], "bond_index_ICOBI": [0.51]}, "adsorbate Al (which had bonds to 2 C and 1 Cl) to surface Ta": {"ang": [2.78, 2.88, 2.99], "bond_index_ICOBI": [0.28, 0.37, 0.23]}, "adsorbate C (which had bonds to 1 Al and 3 H) to surface Ta": {"ang": [2.47], "bond_index_ICOBI": [0.31]}, "adsorbate H (which had bonds to 1 C) to surface Ta": {"ang": [2.17], "bond_index_ICOBI": [0.07]}}, "height_of_its_lowest_Al_over_the_outermost_Ta_ang": 2.41, "its_most_changed_bonds_free_and_adsorbed_ang": {"Al–Cl": [[2.112, 2.401]], "Al–C": [[1.937, 2.061], [1.937, 1.953]], "C–H": [[1.093, 1.134], [1.091, 1.096], [1.094, 1.092], [1.091, 1.092]]}, "angles_free_and_adsorbed_deg": {"at its bonded Al": [[116.4, 116.5, 127.1], [95.6, 103.7, 112.5]]}, "largest_move_in_the_slab_but_for_H_ang": {"Ta": 0.25}, "shortest_distance_to_its_periodic_images_ang": 7.0}, "parts_of_the_energy_eV": {"straining_the_slab": 0.37, "straining_the_adsorbate": 1.69, "joining_the_two_in_those_shapes": -4.44}, "rVV10's_term_within_the_whole_eV": -0.46, "bader_charges_e": {"net_on_the_adsorbate's_atoms": -0.64, "at_its_closest_bonds_before_and_after": {"adsorbate Cl (which had bonds to 1 Al)": [-0.85, -0.77], "adsorbate C (which had bonds to 1 Al and 3 H)": [-0.77, -0.79], "adsorbate Al (which had bonds to 2 C and 1 Cl)": [2.36, 1.65], "adsorbate H (which had bonds to 1 C)": [0.01, -0.07]}}, "dipole_of_the_free_adsorbate_debye": 2.09, "work_function_clean_and_covered_eV": [4.98, 4.59], "d_band_centre_of_the_clean_site_from_the_fermi_level_eV": {"Ta": 1.24}, "structure": {"about": "In Å, from the slab's nearest atom, with z along the outward normal.", "cell_ang": [[11.41, 0.0, 0.0], [-3.803, 10.757, 0.0], [0.0, 0.0, 28.0]], "adsorbate": ["Al -1.49 0.73 2.24", "C 0.41 -0.06 2.43", "H 0.99 0.70 2.97", "H 1.16 -0.55 1.74", "H 0.17 -0.88 3.12", "C -2.60 0.41 3.81", "H -2.95 -0.63 3.82", "H -3.48 1.05 3.81", "H -2.04 0.59 4.73", "Cl -0.81 3.02 2.49"], "nearest_atoms_of_the_slab": ["Ta 0.00 0.00 0.00", "Ta -0.96 2.71 0.05", "Ta 2.97 0.02 -0.20", "Ta -2.82 0.06 -0.23", "Ta 1.02 -2.69 -0.20", "Ta -1.89 5.44 -0.21", "Ta 1.90 2.75 -0.25", "Ta -3.81 2.76 -0.20", "Ta 3.87 -2.65 -0.19", "Ta 1.00 5.46 -0.23"]}}, "as_the_other_functionals_relaxed_it": {"rev-vdW-DF2": {"lattice_longer_by_percent": 0.2, "bond_from_its_Cl_to_Ta_ang": 2.48}, "vdW-DF2": {"lattice_longer_by_percent": 2.7, "binding": "Its Cl is bonded to 1 Ta of the surface; its Al is bonded to 3 Ta of the surface.", "bond_from_its_Cl_to_Ta_ang": 2.52}}, "orbital_levels_from_the_vacuum_eV": {"about": "An empty level within 1.2 eV of the vacuum is left out.", "r²SCAN+rVV10": {"free_adsorbate": {"highest_filled": -6.88}}}, "runs_below": "They are those on the slab with its adsorbate, and any that ran out of memory. The references' had like inputs, and are left out with their warnings. The first steps were stopped after six on purpose, which the DFT code can call a failure.", "run_times": ["relaxations with a learned potential, and not DFT (74 atoms): 35 s on one shared H100.", "search for poses with the learned potential PET-MAD-S 1.6.0 and D3 (74 atoms): 385 s on 16 vCPUs (Intel Xeon).", "run in the DFT code that needed more memory, 18 runs: 62 to 841 s each on 8 vCPUs (AMD EPYC, Intel Xeon).", "r²SCAN+rVV10 first steps from several poses in the DFT code, 4 runs (74 atoms): 1,362 to 2,665 s each on 16 vCPUs (AMD EPYC).", "r²SCAN+rVV10 relaxation, 5 runs (74 atoms): 993 to 2,258 s each on 16 vCPUs (AMD EPYC, Intel Xeon).", "r²SCAN+rVV10 single point, 2 runs (74 atoms): 598 to 1,073 s each on 16 vCPUs (AMD EPYC).", "rev-vdW-DF2 relaxation, 2 runs (74 atoms): 566 to 1,181 s each on 16 vCPUs (AMD EPYC).", "rev-vdW-DF2 single point, 2 runs (74 atoms): 114 to 180 s each on 16 vCPUs (AMD EPYC).", "vdW-DF2 relaxation, 2 runs (74 atoms): 1,380 to 2,236 s each on 16 vCPUs (AMD EPYC).", "vdW-DF2 single point, 2 runs (74 atoms): 268 to 277 s each on 16 vCPUs (AMD EPYC)."]}